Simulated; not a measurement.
{"formula": "Pb3Bi2S6", "space_group": "C2/m", "property": "surface energy and band edges", "of": {"face": "(0 1 0)", "termination": "Pb3Bi2S6, with Pb3Bi2S6 at 2.04 Å beneath it as cut"}, "method": {"name": "r²SCAN+rVV10 on a slab", "program": "dft", "known_error": "In our r²SCAN tests on ten faces, ionisation energies were 0.8 eV too low on average and up to 1.7 (MgO and ZnO), and seven faces' affinities 0.4 eV off on average and up to 1.2; the surface energy is untested."}, "notes": ["The cut breaks 9.9 Pb–S (2.83 to 3.23 Å) and 5.7 Bi–S (2.74 to 2.95 Å) bonds per nm², for the two new faces together.", "The slab is bare and stoichiometric. A learned potential (PET-OMat) chose its cut and starting positions, from which r²SCAN+rVV10 relaxed it, with its middle held. A reconstruction may have been missed.", "The remaining notes are on the crystal's structure and ground state.", "The ground state's two gaps alone don't show whether spin–orbit coupling has inverted the bands.", "Without spin–orbit coupling, the gap in r²SCAN+rVV10 of a compound of Pb, Bi or Po can be far wider than the real one, as it is in PbTe and Bi₂Te₃.", "With spin–orbit coupling a gap in r²SCAN+rVV10 is usually too narrow, unless the bands are inverted, so it needn't be nearer the real one than the gap without."], "caution": "Some of these results are doubtful; see the notes after them.", "values": {"surface_energy_J_per_m2": 0.58, "ionisation_energy_eV": 4.95, "electron_affinity_eV": 4.19, "gap_at_face_eV": 0.76, "tensile_surface_stress_averaged_over_directions_N_per_m": 0.2, "outer_atoms_move_out_from_slab_middle_A": {"S": {"least": -0.15, "greatest": 0.05}, "Pb": {"least": -0.14, "greatest": 0.02}, "Bi": -0.16}}, "structure": {"cell": {"a": 13.523, "b": 4.074, "c": 20.939, "beta": 92.71}, "sites": [["Pb", "4i", 0.0775, 0, 0.3643], ["Pb", "4i", 0.1742, 0, 0.7639], ["Pb", "4i", 0.3643, 0, 0.0456], ["Bi", "4i", 0.0959, 0, 0.1352], ["Bi", "4i", 0.3589, 0, 0.4506], ["S", "2a", 0, 0, 0], ["S", "2c", 0, 0, 0.5], ["S", "4i", 0.1829, 0, 0.2504], ["S", "4i", 0.266, 0, 0.8977], ["S", "4i", 0.2697, 0, 0.5822], ["S", "4i", 0.4356, 0, 0.3358], ["S", "4i", 0.464, 0, 0.1637]], "relaxed_in": "r²SCAN+rVV10", "starting_structure": "a calculated one from the Materials Project", "slab": {"atoms": 198, "thickness_A": 18.3, "surface_cell": {"a": 13.52, "b": 20.94, "gamma": 92.7}}}, "ground_state": {"method": "r²SCAN+rVV10", "program": "dft", "energy_above_hull_meV_per_atom": 4, "magnetic_order": "none"}, "notes_on_the_results": {"notes": ["HSE06 wasn't run on this slab, and so gives no band edges, but it gives the crystal a gap of 1.01 eV.", "The surface stress isn't converged with thickness: a thinner slab gives 0.8 N/m.", "The values leave out spin–orbit coupling, which takes the crystal's gap from 0.76 to 0.26 eV, and can move both band edges. If it inverts the bands, the real face may have states that cross the gap."]}, "run_times": {"this_property": ["The learned potential PET-OMat, first guess at the structure, which DFT may not use (22 atoms): 8 s on 4 vCPUs (Intel Xeon).", "The learned potential PET-OMat, screening and relaxations of candidate slabs, 4 runs: from 7 s (at most 128 atoms) to 6.0 min (at most 128 atoms, 15 faces) on 16 vCPUs, summing to 8.4 min.", "r²SCAN+rVV10 single point, 10 runs: from 19 s (22 atoms, 16 k-points, cell with vacuum) to 5.0 min (198 atoms, 6 k-points, cell with vacuum) on 16 vCPUs, summing to 15 min.", "r²SCAN+rVV10 relaxation in a fixed cell, 5 runs (cell with vacuum): from 31 s (22 atoms, 36 k-points, 6 steps) to 6.8 min (198 atoms, 4 k-points, 7 steps) on 16 vCPUs, summing to 13 min.", "r²SCAN+rVV10 single point with band energies, 4 runs: from 14 s (22 atoms, 40 k-points, bands at 1 k-point) to 12 min (198 atoms, 6 k-points, bands at 10 k-points, cell with vacuum) on 16 vCPUs (Intel Xeon), summing to 16 min.", "HSE06 single point with band energies (22 atoms, 20 k-points, bands at 2 k-points): 91 s on 32 vCPUs (Intel Xeon).", "HSE06 single point (22 atoms, 16 k-points, cell with vacuum): 85 s on 16 vCPUs (Intel Xeon).", "Together these used 15 vCPU-hours.", "These runs were for 3 cuts of its faces together."]}}